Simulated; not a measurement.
{"formula": "RbZn2(SeO3)2(OH)", "space_group": "P-1", "property": "band gap under pressure", "method": {"name": "r²SCAN, from cells of slightly less and more volume with the shape and atoms relaxed, at 0 K", "program": "dft", "known_error": "In our tests of r²SCAN on nine mostly stiff crystals without moments, the gap's dE/d ln V was on average 1.0 eV from the measured one and its dE/dP 7 meV per GPa, though a soft crystal's error per GPa can be many times that."}, "notes": ["The remaining notes are on the crystal's structure and ground state.", "The gap in r²SCAN is typically 20 to 30% too narrow, by our tests."], "caution": "Some of these results are doubtful; see the notes after them.", "values": {"gap_slope_with_pressure_meV_per_GPa": -30.6, "gap_slope_with_log_volume_eV": 0.66, "least_direct_gap_slope_with_log_volume_eV": 0.41, "hydrostatic_bulk_modulus_GPa": 21.4}, "structure": {"cell": {"a": 4.903, "b": 7.371, "c": 11.818, "alpha": 89.73, "beta": 102.07, "gamma": 108.9}, "sites": [["Rb", "2i", 0.0352, 0.3731, 0.2098], ["Zn", "2i", 0.3007, 0.0069, 0.1434], ["Zn", "2i", 0.4203, 0.7043, 0.5753], ["H", "2i", 0.4074, 0.9714, 0.3478], ["Se", "2i", 0.1429, 0.2557, 0.5966], ["Se", "2i", 0.3701, 0.262, 0.9257], ["O", "2i", 0.1338, 0.0387, 0.8774], ["O", "2i", 0.1974, 0.2956, 0.4604], ["O", "2i", 0.2221, 0.7624, 0.4257], ["O", "2i", 0.3147, 0.4793, 0.6655], ["O", "2i", 0.3097, 0.7533, 0.1022], ["O", "2i", 0.4261, 0.251, 0.0727], ["O", "2i", 0.4703, 0.0871, 0.3065]], "relaxed_in": "r²SCAN", "starting_structure": "a calculated one from the Materials Project"}, "ground_state": {"method": "r²SCAN", "program": "dft", "energy_above_hull_meV_per_atom": 0, "band_gap_eV": 4.73, "magnetic_order": "none"}, "notes_on_the_results": {"notes": ["With 2% less and more volume (steps of 0.02 in ln V), and the shape and atoms relaxed, the pressure changes by +0.46 and −0.40 GPa, which is a bulk modulus of 21.4 GPa. Each 1% of volume changes a by 0.39%, b by 0.55% and c by 0.17%, and the angles too.", "The r²SCAN gap changes by −12 meV when squeezed and by +14 meV when stretched, so dE/d ln V is 0.66 eV and dE/dP is −30.6 meV per GPa.", "The least direct gap changes by −9 meV when squeezed and by +8 meV when stretched, so its dE/d ln V is 0.41 eV and its dE/dP is −19.1 meV per GPa.", "A slope of under 1 eV in the volume is within the method's error, so even its sign is unsure."]}, "run_times": {"this_property": ["r²SCAN relaxation in a fixed cell, 11 runs (26 atoms, 112 k-points): from 32 s (3 steps) to 78 s (7 steps) on 16 vCPUs (AMD EPYC), summing to 9.9 min.", "r²SCAN single point with band energies, 3 runs (26 atoms, bands at 43 k-points): from 9 s (30 k-points) to 15 s (24 k-points) on 16 vCPUs (AMD EPYC), summing to 35 s.", "Together these used 2.8 vCPU-hours."]}}